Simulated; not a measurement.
{"formula": "In2O3", "space_group": "Ia-3", "property": "point defect", "of": {"defect": "Zn on In's site", "site": ["In", "24d", 0.2839, 0, 0.25]}, "method": {"name": "HSE06 supercell at one k-point, with the atoms relaxed from where r²SCAN left them after a search in PBEsol, and corrected for its size, with r²SCAN's changes of energy in a larger supercell of 160 atoms", "program": "VASP 6.6.1, with our DFT code for the band gap and the permittivities, and pydefect 0.10.1 for the correction", "known_error": "Only two deep acceptors' levels were checked, which were 0.06 and 0.13 eV deeper than measured; it binds localised holes less deeply than our study in r²SCAN, by up to 2 eV in the widest gaps; those tests had no larger supercell and no relaxation in the hybrid."}, "notes": ["This Zn has no valence electron left to give once the defect's charge is −1, so at +1 the further holes are on the host's atoms, some of which may have formed a new bond. Only the nearest neighbours are listed, so longer bonds may be left out. An element's sites are numbered in the order in which the structure lists them.", "The remaining notes are on the crystal's structure and ground state.", "The gap of an oxide of Zn, Cd, In or tetravalent Sn in r²SCAN is often half the real one."], "caution": "Some of these results are doubtful; see the notes after them.", "structure": {"cell": {"a": 10.158}, "sites": [["In", "8a", 0, 0, 0], ["In", "24d", 0.2839, 0, 0.25], ["O", "48e", 0.0954, 0.1402, 0.6321]], "relaxed_in": "r²SCAN", "starting_structure": "a measured one from the Crystallography Open Database"}, "values": {"host_band_gap_eV": 2.6, "stable_charges": [2, 1, -1], "transition_levels": [{"charges": "+2/+1", "above_valence_band_eV": 0.64, "below_conduction_band_eV": 1.96}, {"charges": "+1/-1", "above_valence_band_eV": 1.14, "below_conduction_band_eV": 1.45}]}, "ground_state": {"method": "r²SCAN", "program": "our DFT code", "energy_above_hull_meV_per_atom": 0, "magnetic_order": "none"}, "notes_on_the_results": {"notes": ["Charges from +3 to −1 were calculated, in a supercell of 80 atoms whose images lie 10.2 Å apart. There, at one mean-value k-point, away from Γ, VASP relaxed 41 defect structures with PBEsol, and then, with r²SCAN, the best at each charge that the defect held. A relaxation stops, often at its first step in the second functional, once it is predicted to gain under 4 meV more in the first or 8 meV in the second, and that gain is counted. One that runs out of steps may have up to 50 meV left. The size correction (after Kumagai and Oba) uses a static permittivity of 10.5. Each of two sites of In had its own search through the charges. The numbers here are for the site In2, on which the defect costs least in r²SCAN, to within 0.05 eV, at a charge of 0.", "VASP then relaxed the perfect cell and six of the defect's structures in HSE06, on the same lattice. The perfect cell's atoms hardly moved. The valence-band top is the perfect cell's highest level, moved by r²SCAN's step from its k-point to the true top, and the gap of 2.6 eV is HSE06's by our DFT code.", "With r²SCAN, VASP also relaxed the states that are stable or nearly so in a larger supercell, of 160 atoms whose images lie 14.4 Å apart, and corrected them likewise. That changed their energies by +0.01 eV at +2, −0.02 eV at +1, +0.01 eV at 0 and +0.01 eV at −1. HSE06 wasn't run in that cell, and its energies at those charges are given the same changes.", "As the Fermi level rises through the gap, the defect's charge goes from +2 to +1, then −1. (+2/+1) lies 0.64 eV above the valence-band top and 1.96 eV below the conduction-band bottom. (+1/−1) lies 1.14 eV above the valence-band top and 1.45 eV below the conduction-band bottom. It takes more than one electron at once (negative U), and there the charge 0 lies 0.34 eV higher.", "Counting from the valence-band top, the study from r²SCAN's energies, in the same gap, has (+2/+1) at 0.54 eV; (+1/0) unsettled at 0.85 eV; (0/−1) at 1.27 eV. That study's energy at a charge of 0 isn't plain r²SCAN's, whose self-interaction tends to spread a carrier. The trapped hole's energy is taken from its orbital, as calculated in the same structure without that carrier.", "At a charge of −1, it has 6 O at 2.09 to 2.25 Å, where In had 6 O at 2.14 to 2.22 Å. At a charge of +1, it has 6 O at 2.06 to 2.18 Å, where In had 6 O at 2.14 to 2.22 Å, and lies 0.3 Å off the site, and 2 O atoms have moved 0.8 Å off their sites. At a charge of +2, with one unpaired electron and 89% of the atoms' spin on two O, it has 6 O at 1.99 to 2.32 Å, where In had 6 O at 2.14 to 2.22 Å, and lies 0.4 Å off the site, and 2 O atoms have moved 0.8 to 0.9 Å off their sites.", "The defect's own relaxation in HSE06 gained 0.19 eV at +3, 0.59 eV at +2, 0.04 eV at +1, 0.04 eV at 0 and 0.02 eV at −1. With self-interaction taken out, the study in r²SCAN traps a hole 1.27 eV from the valence-band top, at a charge of 0. Methods can differ by half an eV or more on such a carrier, even on one structure.", "The following capture's numbers are only for information, and aren't settled, since one of its two states isn't counted as stable. At a charge of 0 the defect can capture an electron from the conduction-band bottom, which frees 1.79 eV. The atoms then move, by 1.6 amu^½ Å in mass-weighted distance, and give 0.61 eV to phonons, so the emission peaks at 1.19 eV. Of that relaxation, 0.26 eV is the correction for the cell's size, mostly for the ions' polarisation beyond it. The motion and its forces are only those within the cell. By the forces that set off that motion, the phonons' mean energy is 55 meV, and so the Huang–Rhys factor is 11. That makes the band 0.43 eV wide at half its height in the cold, and 0.49 eV at 300 K. The two states' parabolas cross 0.58 eV up, which is the classical barrier to capture without light. Any error in HSE06's gap passes into these energies. This capture is at the level (0/−1), 0.80 eV above the valence-band top and 1.79 eV below the conduction-band bottom. That isn't among the levels above, since the state at a charge of 0 misses being stable by 0.34 eV where it comes nearest. In that state, with one unpaired electron and 58% of the atoms' spin on two O, it has 6 O at 2.05 to 2.24 Å, where In had 6 O at 2.14 to 2.22 Å.", "The levels on the other site are only for information, and are from r²SCAN's energies in the first supercell, counted from HSE06's valence-band top. On In1 it costs as much in mid-gap, and has (+1/0) unsettled at 0.74 eV; (0/−1) at 1.18 eV.", "HSE06 often makes so wide a gap too narrow, by a few tenths of an eV or, in the widest, by over 2 eV, so levels may lie further from one edge or both than is given, and one just inside the true gap may be missed."]}, "run_times": {"this_property": ["Our DFT code, r²SCAN single point (40 atoms, 3×3×3 k-mesh): 7 s on 4 vCPUs (AMD EPYC).", "Our DFT code, HSE06 single point with band energies (40 atoms, 3×3×3 k-mesh, bands at 4 k-points): 1.7 min on 32 vCPUs (AMD EPYC).", "Our DFT code, r²SCAN single point with band energies (40 atoms, 32 k-points, bands at 4 k-points): 18 s on 4 vCPUs (AMD EPYC).", "Our DFT code, r²SCAN DFPT Γ-point phonons, permittivity and Born charges with their ground state (40 atoms, 3×3×3 k-mesh, 3×3×3 k-mesh for the density and further k-points of its own for the field's response): 2.6 min on 16 vCPUs (AMD EPYC).", "pydefect, finite-size charge corrections, 64 runs: 1 to 4 s each on 4 vCPUs, summing to 2.3 min.", "Its runs, timed or not, include those on the perfect crystal, and the semilocal search for the defect's structures."]}}